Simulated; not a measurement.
{"formula": "Ba4In2Te2S5", "space_group": "P4/mbm", "property": "vacancy", "of": {"defect": "Te vacancy", "charge": 0}, "method": {"name": "r²SCAN+rVV10 supercell, relaxed in a fixed cell", "program": "dft", "known_error": "In 25 pure metals the vacancy's energy was 0.3 eV from the measured one on average and up to 1.1 eV off, and five vacancies other than O's in compounds with a gap were 0.2 to 1.1 eV too low; no alloy or metallic compound was checked, and of magnetic compounds only two oxides, whose O vacancies were 0.3 and 0.9 eV too high."}, "notes": ["It is in a supercell of 78 atoms that repeats every 11.8 Å.", "In the compound the chemical potential of Te is at most its element's, and wherever it is lower, the vacancy costs less by as much.", "Only the neutral defect was calculated, though in a crystal with a gap a charged one may cost less.", "The values leave out spin–orbit coupling.", "The remaining notes are on the crystal's structure and ground state.", "The gap in r²SCAN+rVV10 is typically 20 to 30% too narrow, by our tests.", "With spin–orbit coupling a gap in r²SCAN+rVV10 is usually too narrow, so it needn't be nearer the real one than the gap without."], "values": {"formation_energy_with_its_atom_put_in_its_element_eV": 2.3, "the_same_with_no_atom_moved_eV": 2.99, "element_as": "trigonal Te (space group P3_121)", "change_of_net_moment_muB": 0.0}, "structure": {"cell": {"a": 8.37, "c": 11.042}, "sites": [["Ba", "4e", 0, 0, 0.2815], ["Ba", "4g", 0.1576, 0.6576, 0], ["In", "4f", 0, 0.5, 0.3396], ["Te", "4h", 0.185, 0.685, 0.5], ["S", "2a", 0, 0, 0], ["S", "8k", 0.3433, 0.8433, 0.1952]], "relaxed_in": "r²SCAN+rVV10", "starting_structure": "a calculated one from the Materials Project"}, "ground_state": {"method": "r²SCAN+rVV10", "program": "dft", "energy_above_hull_meV_per_atom": 0, "magnetic_order": "none"}, "notes_on_the_results": {"notes": ["Relaxing moves the nearest atoms: 2 In by 0.30 Å inwards. The only distance that shortens by 0.4 Å or more, to under 3.6 Å, is In–In, from 3.54 to 2.91 Å.", "The crystal's gap in r²SCAN+rVV10 is 2.39 eV, and the vacancy leaves 2.0 empty states in it, about 2.0 eV above the valence band. Its filled levels lie up to about 0.3 eV above the valence band, so any electrons that it frees lie there or lower.", "A learned potential (PET-OMat) gave DFT its first guess, and found no other low minimum by pushing the atoms around this vacancy. From the undistorted crystal, DFT reached the same energy."]}, "run_times": {"this_property": ["The learned potential PET-OMat, relaxations of a supercell with a vacancy (77 atoms, 1 defect position): 43 s on 16 vCPUs (AMD EPYC).", "r²SCAN+rVV10 relaxation in a fixed cell, 3 runs (4 k-points): from 36 s (77 atoms, 5 steps) to 55 s (78 atoms, 5 steps) on 16 vCPUs (AMD EPYC), summing to 2.4 min.", "r²SCAN+rVV10 single point, 6 runs (77 atoms): from 26 s (4 k-points) to 47 s (4 k-points, spin-polarised) on 16 vCPUs (AMD EPYC), summing to 4.0 min.", "r²SCAN+rVV10 single point, 2 runs (26 atoms): 22 s (27 k-points) and 22 s (12 k-points) on 4 vCPUs (AMD EPYC).", "Together these used 1.9 vCPU-hours.", "Its runs, timed or not, include those on the perfect crystal, but not any shared ones behind its element's energy."]}}